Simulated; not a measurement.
{"formula": "Cs6CaF8", "space_group": "R-3", "property": "effective masses", "method": {"name": "r²SCAN without spin–orbit coupling or phonons, as the bare bands' conductivity masses, averaged over each edge's carriers at 300 K", "program": "The DFT code and BoltzTraP2 26.3.1", "known_error": "We have no test on bands as narrow as its holes', whose masses depend strongly on the functional, and whose real carriers often hop as small polarons, while in our tests the electrons' masses of 12 semiconductors were 8% off HSE06's."}, "notes": ["A carrier's mass is the harmonic mean over directions.", "The distance to the next band is the least at one k-point, among the states within 0.1 eV of the edge.", "A density-of-states mass gives the effective density of states at 300 K, and can lie under the conductivity mass where a band isn't parabolic.", "Values are capped at 50 mₑ. A heavier mass is only rough, and the interpolation's noise can make it far too light.", "Coordinates of k are in the reciprocal axes of the conventional cell.", "The remaining notes are on the crystal's structure and ground state.", "The gap of a halide in r²SCAN is typically 25 to 35% too narrow, by our tests."], "caution": "Some of these results are doubtful; see the notes after them.", "values": {"electron_mass_mₑ": 0.61, "electron_masses_by_direction_mₑ": {"in the ab plane": 0.59, "along c": 0.67}, "electron_density_of_states_mass_mₑ": 0.59, "effective_density_of_conduction_states_at_300_K_per_cm3": 1.1e+19, "conduction_bottom_at": "Γ", "distance_to_the_next_conduction_band_eV": 0.89, "hole_mass_mₑ": 26, "hole_masses_by_direction_mₑ": {"in the ab plane": 18, "along c": "over 50"}, "hole_density_of_states_mass_mₑ": 15, "effective_density_of_valence_states_at_300_K_per_cm3": 1.4e+21, "valence_top_at": "zone-boundary point k = (0, 0, 1.5)", "distance_to_the_next_valence_band_eV": 0.01}, "structure": {"cell": {"a": 8.475, "c": 17.484}, "sites": [["Cs", "18f", 0.0229, 0.4089, 0.9123], ["Ca", "3a", 0, 0, 0], ["F", "6c", 0, 0, 0.3424], ["F", "18f", 0.0104, 0.2269, 0.074]], "relaxed_in": "r²SCAN", "starting_structure": "a calculated one from the Alexandria database"}, "ground_state": {"method": "r²SCAN", "program": "dft", "energy_above_hull_meV_per_atom": 53, "magnetic_order": "none"}, "notes_on_the_results": {"notes": ["The valence band comes within 0.02 eV of its top at Γ too.", "Holes, whose edge lies at the zone-boundary point k = (0, 0, 1.5): 17.5 mₑ in the ab plane and 340 along c, with a harmonic mean of 25.6. Their band comes within 0.02 eV of that edge at Γ, where the gap counts as direct. Their density-of-states mass, with all bands and valleys, is 14.7 mₑ. At the edge's own wavevector, the next band lies 0.09 eV lower. Among the states within 0.1 eV of the edge, that vertical distance falls to about 0.01 eV.", "A check of the slopes at some points suggests that the interpolation makes the holes about 8% too heavy."]}, "run_times": {"this_property": ["r²SCAN single point with band energies (15 atoms, 3×3×3 k-mesh, bands at 30 k-points): 24 s on 4 vCPUs (Intel Xeon).", "r²SCAN single point with band energies, 4 runs (15 atoms, 3×3×3 k-mesh): from 10 s to 23 s (both of those: bands at 320 k-points) on 16 vCPUs, summing to 68 s.", "BoltzTraP2, band interpolation and Boltzmann transport (15 atoms, 7 bands, 152 irreducible k-points): 8 s on 4 vCPUs (Intel Xeon).", "Together these used 20 vCPU-minutes."]}}